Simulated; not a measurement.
{"formula": "Mg2MnSnO6", "space_group": "R3", "property": "lattice thermal conductivity", "of": {"temperature_K": 300}, "method": {"name": "the phonons' Boltzmann equation with three-phonon, four-phonon and isotope scattering but none by spins, and wave-like tunnelling between branches, on forces from r²SCAN+U", "program": "The DFT code, phono3py 4.13 and FourPhonon 1.3, with our own scripts for the force constants", "known_error": "In our test of r²SCAN near 300 K on 44 crystals that are bonded in three dimensions, it lay typically 13% above single crystals' measured values and 50% above polycrystals', and one in ten was off by a factor of 2. None of those was a metal or a magnet, or held hydrogen."}, "notes": ["The conductivity is a mean over directions, for the perfect lattice as it is at 0 K, whether or not that survives to this temperature.", "The force constants were fitted to the forces in 142 randomly displaced supercells, with Born charges found by perturbation theory with PBEsol+U, on the crystal as relaxed in that, with a U of 3.9 eV on Mn.", "The forces are those of the ferromagnetic state that was calculated, at 0 K. Heat that the spins carry is left out, and so is their scattering of phonons. That scattering would lower the lattice's part, above all where the spins are disordered. In our test at 300 K, MnF₂, MnO and MnTe, and NiO and Fe₂O₃ with a U, came out at 0.7 to 1.4 times their measured conductivities, but Cr₂O₃ at 3.4 times.", "The strongest bonds set the cubic forces' share, which says little of a loosely held atom.", "The carriers' medians are weighted by the heat that each mode carries, and that of the free path needn't be the product of the other two. These medians follow whichever modes still carry the heat, so more scattering can raise them.", "Branches are counted from the lowest at each wavevector.", "The phonons' mesh has 1,089 wavevectors, and a listed mode's share of the heat is that of all its equivalent wavevectors together. The modes nearest Γ also stand for the longer waves that the mesh misses, so their shares, and those of the lowest frequencies, depend on the mesh.", "Tunnelling between branches is in the conductivity, and is left out of the shares of the heat and of the medians.", "The crystal is taken as perfectly ordered, and any mixing of its elements on one kind of site, as in a solid solution, would usually lower the conductivity, and greatly if their masses differ widely.", "An element's sites are numbered in the order in which the structure lists them.", "The heat capacity and the diffusivity too are the vibrations' alone.", "Wavevectors q are in the reciprocal axes of the conventional cell.", "The values leave out spin–orbit coupling.", "The remaining notes are on the crystal's structure and ground state.", "In our tests on oxides, the gap in r²SCAN with a U missed measured ones by 0.5 eV on average, and was about as often too wide as too narrow.", "r²SCAN+U can choose the wrong magnetic order, or give one to a crystal that really has none."], "values": {"conductivity_W_per_m_K": 14, "conductivity_by_axis_W_per_m_K": {"a": 14, "b": 14, "c": 15}, "isotopically_pure_conductivity_W_per_m_K": 15, "conductivity_in_100_nm_grains_W_per_m_K": 7.4, "conductivity_by_axis_within_one_100_nm_grain_W_per_m_K": {"a": 7.3, "b": 7.3, "c": 7.6}, "frequency_below_which_heat_is_carried_in_100_nm_grains_cm-1": {"50%": 110, "90%": 305}, "percent_of_heat_by_the_lowest_three_branches_in_100_nm_grains": 80, "lattice_thermal_diffusivity_mm2_per_s": 4.8, "isochoric_heat_capacity_MJ_per_m3_K": 2.94, "heat_carriers": {"median_free_path_nm": 91, "median_speed_km_per_s": 4.3, "median_lifetime_ps": 17, "percent_of_heat_capacity_that_carries_half_the_heat": 0.53}, "frequency_below_which_heat_is_carried_cm-1": {"50%": 83, "90%": 198}, "percent_of_heat_by_frequency_cm-1": {"0 to 50": 20, "50 to 100": 43, "100 to 150": 25, "150 to 200": 2, "200 to 250": 3, "250 to 300": 2, "300 to 350": 2, "over 350": 3}, "percent_of_heat_by_branch": {"1": 32, "2": 27, "3": 30, "4": 1, "5": 1, "6": 1, "7 to 30": 7}, "modes_that_carry_the_most_heat": [{"branch": 3, "at": "q = (1/11, 0, 0)", "equivalent_wavevectors": 6, "frequency_cm-1": 55, "speed_km_per_s": 7.9, "lifetime_ps": 55, "percent_of_heat": 8.7}, {"branch": 1, "at": "q = (1/11, 0, 1/3)", "equivalent_wavevectors": 6, "frequency_cm-1": 46, "speed_km_per_s": 4.3, "lifetime_ps": 92, "percent_of_heat": 4.5}, {"branch": 3, "at": "q = (0, 0, 1/3)", "equivalent_wavevectors": 2, "frequency_cm-1": 62, "speed_km_per_s": 7.4, "lifetime_ps": 66, "percent_of_heat": 4.2}, {"branch": 1, "at": "q = (1/11, 0, 0)", "equivalent_wavevectors": 6, "frequency_cm-1": 30, "speed_km_per_s": 4.4, "lifetime_ps": 85, "percent_of_heat": 4.1}, {"branch": 2, "at": "q = (1/11, 0, 0)", "equivalent_wavevectors": 6, "frequency_cm-1": 33, "speed_km_per_s": 4.8, "lifetime_ps": 59, "percent_of_heat": 3.4}, {"branch": 1, "at": "q = (0, 1/11, 1/3)", "equivalent_wavevectors": 6, "frequency_cm-1": 46, "speed_km_per_s": 4.2, "lifetime_ps": 62, "percent_of_heat": 2.9}, {"branch": 3, "at": "q = (1/11, 0, 1/3)", "equivalent_wavevectors": 6, "frequency_cm-1": 83, "speed_km_per_s": 7.4, "lifetime_ps": 19, "percent_of_heat": 2.8}, {"branch": 2, "at": "q = (0, 1/11, 1/3)", "equivalent_wavevectors": 6, "frequency_cm-1": 49, "speed_km_per_s": 4.6, "lifetime_ps": 42, "percent_of_heat": 2.3}], "heat_capacity_weighted_anharmonic_linewidth_percent_of_frequency": 1.0, "cubic_forces_at_classical_thermal_displacements_percent_of_harmonic": 14, "four_phonon_percent_of_heat_carrying_phonons_scattering": 2, "tunnelling_percent_of_conductivity": 2}, "structure": {"cell": {"a": 5.111, "c": 13.644}, "sites": [["Mg", "3a", 0, 0, 0], ["Mg", "3a", 0, 0, 0.4959], ["Mn", "3a", 0, 0, 0.7028], ["Sn", "3a", 0, 0, 0.2087], ["O", "9b", 0.0383, 0.3402, 0.7721], ["O", "9b", 0.0465, 0.6753, 0.2769]], "relaxed_in": "r²SCAN+U (U = 1.7 eV on Mn)", "starting_structure": "a calculated one from the Alexandria database"}, "ground_state": {"method": "r²SCAN+U", "program": "dft", "energy_above_hull_meV_per_atom": 63, "magnetic_order": "ferromagnetic"}, "notes_on_the_results": {"notes": ["The conductivity would be 2% higher without four-phonon scattering, and unchanged in the relaxation-time approximation.", "Our own correction for the longest sound waves, which phono3py's mesh samples poorly, gives 16% of the conductivity.", "The grains' walls are taken to scatter every phonon. The conductivity in grains includes 0.27 W/(m K) of tunnelling, which was calculated again with the walls' scattering added to the modes' widths. The values by axis within one grain include tunnelling.", "By the fitted force constants, the lowest optical mode at Γ is 217 cm⁻¹, moving the atoms mostly along c, with 42% of its kinetic energy on Sn, 31% on Mg (27% on Mg2), 16% on O (11% on O2) and 10% on Mn; and the lowest mode of the waves that double the cell, at q = (0, 1/2, 1), is 131 cm⁻¹, with 65% of its kinetic energy on Sn and 17% on O. A mode can be low because its atoms are heavy, so these shares needn't show which atom is held most loosely.", "A separate calculation of its harmonic spectrum, by frozen waves, found no imaginary mode at its own wavevectors."]}, "run_times": {"this_property": ["Drawing of randomly displaced supercells: 2 s on 4 vCPUs (AMD EPYC).", "r²SCAN+U single point, 114 runs (spin-polarised): from 6 s (40 atoms, 12 k-points) to 34 s (50 atoms, 16 k-points) on 16 vCPUs, summing to 20 min.", "r²SCAN+U single point, 32 runs (spin-polarised): from 21 s (30 atoms, 12 k-points) to 50 s (40 atoms, 2×2×2 k-mesh) on 4 vCPUs (Intel Xeon), summing to 18 min.", "PBEsol+U single point, 2 runs (10 atoms, spin-polarised): 11 s (98 k-points) and 33 s (432 k-points) on 4 vCPUs (Intel Xeon).", "PBEsol+U relaxation (10 atoms, 98 k-points, spin-polarised, 6 steps): 20 s on 4 vCPUs (Intel Xeon).", "PBEsol+U single point with band energies (10 atoms, 432 k-points, bands at 93 k-points, spin-polarised): 12 s on 16 vCPUs (AMD EPYC).", "PBEsol+U single point with band energies, 3 runs (10 atoms, 432 k-points, spin-polarised): from 37 s (bands at 55 k-points) to 38 s (bands at 15 k-points) on 4 vCPUs (Intel Xeon), summing to 1.9 min.", "PBEsol+U DFPT permittivity and Born charges with their ground state (10 atoms, 162 k-points, further k-points of its own for the field's response, spin-polarised): 51 s on 16 vCPUs (Intel Xeon).", "phono3py and FourPhonon, phonon Boltzmann transport with three-phonon scattering and randomly sampled four-phonon processes, after a fit of force constants to given forces (10 atoms, 1,089 three-phonon q-points): 4.8 min on 16 vCPUs (Intel Xeon).", "Together these used 8.4 vCPU-hours."]}}